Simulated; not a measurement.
{"formula": "Cu2CdSnSe2S2", "space_group": "Fmm2", "property": "second-order optical susceptibility", "method": {"name": "r²SCAN perturbation theory to third order, for the electrons at low frequency with the ions held", "program": "The DFT code, with our own scripts for the figures over directions", "known_error": "The error of these figures isn't known, since our tests against measurement counted no such run."}, "notes": ["The response has local fields but no excitons, and keeps r²SCAN's own gap, which is about 0.2 eV on its k-mesh, though a mesh can miss the band edges.", "Copper's filled 3d levels lie too high in r²SCAN, which often makes the gap far too narrow, so the electrons' response may be several times too large.", "Where a cation has a lone pair, as Pb, Bi and Sn can, r²SCAN can greatly overstate the polar distortion, as it did in PbTiO₃ and Sn₂P₂S₆.", "The values leave out spin–orbit coupling.", "The remaining notes are on the crystal's structure and ground state.", "r²SCAN puts Cu's and Ag's filled d levels too high, so such a compound's gap is typically 0.6 to 1.1 eV too narrow, and can close."], "caution": "Some of these results are doubtful; see the notes after them.", "structure": {"cell": {"a": 8.08, "b": 8.071, "c": 11.194}, "sites": [["Cu", "8b", 0.25, 0.25, 0], ["Cd", "4a", 0, 0, 0.2282], ["Sn", "4a", 0, 0, 0.7345], ["Se", "8d", 0.2464, 0, 0.8776], ["S", "8c", 0, 0.2393, 0.5976]], "relaxed_in": "r²SCAN", "starting_structure": "a calculated one from the Open Quantum Materials Database"}, "values": {"powder_d_pm_per_V": null, "largest_d_with_pump_and_harmonic_polarised_alike_pm_per_V": null}, "ground_state": {"method": "r²SCAN", "program": "dft", "energy_above_hull_meV_per_atom": 20, "magnetic_order": "none"}, "notes_on_the_results": {"notes": ["This run failed a check, so its figures are only in these notes, as calculated, and aren't given as values. In r²SCAN the gap is only 0.19 eV, under our limit of 0.3 eV, below which a response of third order may be far off. In r²SCAN the least direct gap is only 0.19 eV, under our limit of 0.7 eV, below which a response of third order depends strongly on the gap, and may not be converged.", "d = χ⁽²⁾/2 in pm/V, with x, y and z along a, b and c: d₃₃ = −1284, d₃₂ = −940, d₃₁ = +207, and symmetry gives the rest.", "Kurtz and Perry's root mean square over orientations, as for a powder, is 882 pm/V. With the pump and its harmonic polarised alike, d reaches 1470 pm/V, at θ = 39° from z and φ = 90° from x.", "The electrons' refractive index at low frequency is 3.362 for light polarised along a, 3.329 along b and 3.530 along c. Miller's ratio, the powder's d over the cube of the mean susceptibility of 10.6, is 0.738 pm/V. The run bounds its own numerical error at 5.23 pm/V in an entry of d."]}, "run_times": {"this_property": ["r²SCAN DFPT Raman tensors and χ⁽²⁾ with their ground state (8 atoms, 4×4×4 k-mesh, 8×8×8 k-mesh for the density and further k-points of its own for the field's response): 9.8 min on 16 vCPUs (AMD EPYC)."]}}